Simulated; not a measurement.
{"formula": "Cr2Rh3Ir3", "space_group": "P-6m2", "property": "Mössbauer parameters", "of": {"nucleus": "193Ir"}, "method": {"name": "r²SCAN", "program": "dft", "known_error": "These runs use the DFT code's usual PAW data, as the ground state did."}, "notes": ["The hyperfine field rests on the calculated magnetic order, leaves out its orbital and dipolar parts, which can be as large, and isn't given as a value. It has hardly been tested at this nucleus, and may be several times off.", "Spin–orbit coupling is left out, which can move the gradients at and beside Ir. In our tests it moved some heavy elements' by next to nothing, and Bi's in Bi₂Se₃ by over half.", "The gradients are those of the magnetic state, whose order, uneven filling of the orbitals or slight distortion can give a site a gradient or an asymmetry that the structure's symmetry forbids.", "The remaining notes are on the crystal's structure and ground state.", "r²SCAN puts the magnetic metals Cr, Fe and Co too low in energy beside many of their compounds, so one that has been made can seem unstable, most of all where that element is among its competing phases.", "r²SCAN can give a metal moments that are too large, or that the real one lacks, and can choose the wrong order."], "caution": "The crystal's structure or ground state is in some doubt; see the notes after the results.", "structure": {"cell": {"a": 5.397, "c": 4.312}, "sites": [["Cr", "1a", 0, 0, 0], ["Cr", "1d", "1/3", "2/3", 0.5], ["Rh", "3j", 0.4992, 0.5008, 0], ["Ir", "3k", 0.8347, 0.1653, 0.5]], "relaxed_in": "r²SCAN", "starting_structure": "a calculated one from the Open Quantum Materials Database"}, "values": {"sites": {"Ir": {"isomer_shift_mm_per_s": 0.85, "quadrupole_splitting_mm_per_s": -0.92, "Vzz_1e21_V_per_m2": -5.98, "asymmetry": 0.01, "Vzz_axis": "at 36° to its shortest bond (to Cr)", "contact_hyperfine_field_T": null}}}, "ground_state": {"method": "r²SCAN", "program": "dft", "energy_above_hull_meV_per_atom": 30, "magnetic_order": "ferrimagnetic", "kind_of_order_is_decided_in_this_method": false}, "notes_on_the_results": {"notes": ["The parameters are for atoms at rest. Velocities are for the γ ray of 73 keV. The splitting has the sign of eQVzz, for the ground level's tabulated quadrupole moment Q of +751 mb (Stone, IAEA, INDC(NDS)-0833, 2021).", "At Ir, a coarser mesh of k-points changes the quadrupole splitting by 0.06 mm/s.", "At Ir the calculation gives a contact hyperfine field of −33.7 T, counted as positive along the crystal's net spin moment.", "By Löwdin's projections in the DFT code, Ir's d orbitals hold 7.87 electrons, and dxy + dx²−y² − (dxz + dyz)/2 − dz² is +0.01, with z along the axis of Vzz. These counts move charge from anions to cations, so they compare only between sites with like neighbours, and to about 0.03 electron. A positive imbalance makes Vzz more positive, but uneven p orbitals, which aren't counted, often outweigh it.", "The isomer shift is against Ir metal, from the density at the nucleus by a straight line that is fitted to the measured shifts of 7 sites. So few sites make the known error itself unsure, and five of them are complex ions, which we calculated in salts of our own choice.", "The remaining notes are on the crystal's structure and ground state.", "The magnetic order is undecided, since the lowest states are too close to rank with confidence.", "In its magnetic order, a distortion shifts atoms by up to 0.01 Å, which is averaged out in the structure that is given."]}, "run_times": {"this_property": ["r²SCAN single point with electric field gradients (32 atoms, 224 k-points, spin-polarised): 6.9 min on 16 vCPUs (Intel Xeon).", "r²SCAN single point with electric field gradients on a coarser k-mesh as a check (32 atoms, 128 k-points, spin-polarised): 5.6 min on 16 vCPUs (Intel Xeon).", "r²SCAN single point (32 atoms, 300 k-points, spin-polarised): 9.2 min on 16 vCPUs (AMD EPYC).", "Together these used 5.8 vCPU-hours."]}}